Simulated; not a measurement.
{"formula": "HfSnS3", "space_group": "Pnma", "property": "point defect", "of": {"defect": "Sn vacancy"}, "method": {"name": "r²SCAN+rVV10 supercell at one k-point, searched from several starting structures in PBEsol, corrected for its size, and set against HSE06's band edges", "program": "VASP 6.6.1, with our DFT code for the band edges and the permittivity, and pydefect 0.10.1 for the correction"}, "notes": ["Charges from +2 to −2 were calculated, in a supercell of 60 atoms whose images lie 9.9 Å apart. There, at one mean-value k-point, away from Γ, VASP relaxed 23 defect structures with PBEsol, and then, with r²SCAN+rVV10, the best at each charge that the defect held. A relaxation stops, often at its first step in the second functional, once it is predicted to gain under 4 meV more in the first or 8 meV in the second, and that gain is counted. One that runs out of steps may have up to 50 meV left. The size correction (after Kumagai and Oba) uses a static permittivity of 15 to 28 by axis.", "At a charge of 0 or above, the vacancy's holes can bond the anions around it in many ways. So further starting structures brought those anions together, or moved one towards the empty site. The most promising new structures, if any, were also relaxed in r²SCAN+rVV10, and count where it finds them clearly lower. A still lower one isn't ruled out.", "The remaining notes are on the crystal's structure and ground state.", "The gap in r²SCAN+rVV10 is typically 20 to 30% too narrow, by our tests."], "caution": "Some of these results are doubtful; see the notes after them.", "structure": {"cell": {"a": 9.232, "b": 3.694, "c": 13.888}, "sites": [["Hf", "4c", 0.1604, 0.25, 0.0498], ["Sn", "4c", 0.0439, 0.25, 0.6712], ["S", "4c", 0.0142, 0.25, 0.8933], ["S", "4c", 0.1723, 0.25, 0.4942], ["S", "4c", 0.2691, 0.25, 0.2158]], "relaxed_in": "r²SCAN+rVV10", "starting_structure": "a measured one from the Crystallography Open Database"}, "values": {"host_band_gap_eV": 1.67, "stable_charges": [2, 0, -2], "further_charges_may_be_stable": true, "transition_levels": [{"charges": "+2/0", "above_valence_band_eV": 0.08, "below_conduction_band_eV": 1.59}, {"charges": "0/-2", "above_valence_band_eV": 0.44, "below_conduction_band_eV": 1.23}], "formation_energy_with_fermi_level_at_valence_band_top_eV": {"+2": 1.7, "0": 1.87, "-2": 2.74}, "formation_energy_with_fermi_level_in_mid_gap_eV": 1.07, "growth_for_these_energies": {"favours_the_defect": "most", "chemical_potentials_from_elements_at_0_K_eV": {"Sn": -0.64}, "in_equilibrium_with": ["solid HfS₂ from the Materials Project", "solid SnS₂ from the Materials Project"]}, "opposite_growth": {"chemical_potentials_from_elements_at_0_K_eV": {"Sn": 0.0}, "in_equilibrium_with": ["elemental Sn"], "adds_to_formation_energy_eV": 0.64}}, "ground_state": {"method": "r²SCAN+rVV10", "program": "our DFT code", "energy_above_hull_meV_per_atom": 0, "magnetic_order": "none"}, "notes_on_the_results": {"notes": ["Aligned by the mean electrostatic potential, HSE06's valence-band top lies 0.20 eV below r²SCAN+rVV10's, and its conduction-band bottom 0.21 eV above r²SCAN+rVV10's, whose gap is 1.26 eV with the supercell's settings. These values leave out spin–orbit coupling, which hardly changes the ground state's gap. Unless it is said below, a deep level stays put while those edges move, so its depth changes by that edge's shift.", "The level (+2/0) is where those two charges cross, but the charge +1 may be stable between them, since its electron might trap itself in so polar a crystal, and no distortion that would trap it was calculated. The charge of 0 may not be stable at all, since the state at a charge of +1 may lie lower. The level (0/−2) takes more than one electron at once (negative U), and there the charge −1 lies 0.12 eV higher with its hole self-trapped (and its self-interaction taken out).", "At a charge of −2, its 4 nearest S (at first 2.60 to 3.10 Å away) move by up to 0.2 Å outwards. At a charge of 0, one S atom nearby moves 1.1 Å towards the site, and then has 1 S at 2.10 Å and 1 Hf at 2.55 Å, while one other S atom moves 0.6 Å towards the site. At a charge of +2, one S atom nearby moves 2.2 Å, into the empty site, and then has 2 S at 2.09 Å.", "The following capture's numbers are only for information, and aren't settled, since one of its two states is never stable. At a charge of −1 the defect can capture an electron from the conduction-band bottom, which frees 1.36 eV. The atoms then move, by 3.3 amu^½ Å in mass-weighted distance, and give 0.35 eV to phonons, so the emission peaks at 1.01 eV. Of that relaxation, 0.13 eV is the correction for the cell's size, mostly for the ions' polarisation beyond it. The motion and its forces are only those within the cell. By the forces that set off that motion, the phonons' mean energy is 24 meV, and so the Huang–Rhys factor is 15. That makes the band 0.22 eV wide at half its height in the cold, and 0.33 eV at 300 K. The two states' parabolas cross 0.72 eV up, which is the classical barrier to capture without light. Any error in HSE06's gap passes into these energies. This capture is at the level (−1/−2), 0.31 eV above the valence-band top and 1.36 eV below the conduction-band bottom. That isn't among the levels above, since the state at a charge of −1 misses being stable by 0.12 eV where it comes nearest. In that state the hole traps itself. It is shared by two S, which close from 3.73 to 3.55 Å and hold 32% and 13% of its orbital.", "These further numbers aren't settled. With a calculated band mass of 0.67 free-electron masses, a hydrogen-like model would bind the electron at a charge of +1 by roughly 0.089 eV.", "With the Fermi level at the valence-band top, the formation energy is 2.43 eV at a charge of −1. By these runs that charge is never stable.", "With the Fermi level less than 0.30 eV below the conduction-band bottom its energy is below zero, so it would form until it had pushed the Fermi level back.", "The level (+2/0) lies inside r²SCAN's own valence band, and would leave the gap if it moved with that edge to HSE06's. The level (+2/0) lies so near the valence-band top that the charge +2 may not be stable. Only the nearest neighbours are listed, so longer bonds may be left out."], "on_the_method": {"known_error": "This sort of defect wasn't checked systematically, but donors' levels deeper than 0.1 eV were 0.4 eV from measured ones on average, and anion vacancies' 0.6 eV; formation energies were 0.5 eV off for Schottky and Frenkel pairs, nearly all in halides, and a like calculation of neutral oxygen vacancies was 0.8 eV off."}}, "run_times": {"this_property": ["Our DFT code, r²SCAN single point, 2 runs (20 atoms): 7 s (20 k-points) and 30 s (84 k-points) on 4 vCPUs (AMD EPYC).", "Our DFT code, r²SCAN single point with band energies, 2 runs (20 atoms, 20 k-points): 11 s (bands at 20 k-points) and 14 s (bands at 92 k-points) on 16 vCPUs (AMD EPYC).", "Our DFT code, HSE06 single point with band energies (20 atoms, 32 k-points, bands at 4 k-points): 3.8 min on 32 vCPUs (AMD EPYC).", "Our DFT code, r²SCAN single point with band energies (20 atoms, 48 k-points, bands at 4 k-points): 32 s on 4 vCPUs (AMD EPYC).", "Our DFT code, r²SCAN DFPT Γ-point phonons, permittivity and Born charges with their ground state (20 atoms, 60 k-points, further k-points of its own for the field's response): 3.5 min on 16 vCPUs (AMD EPYC).", "pydefect, finite-size charge corrections, 25 runs: 2 to 6 s each on 4 vCPUs, summing to 62 s.", "Its runs, timed or not, include those on the perfect crystal, and any on an element, but not those behind its hull of competing phases."]}}